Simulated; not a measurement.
{"formula": "Pt2SnBi3", "space_group": "Pm", "property": "electric field gradients and quadrupole couplings", "method": {"name": "r²SCAN+rVV10", "program": "dft", "known_error": "These runs use's own PAW data, which differ from the ground state's."}, "notes": ["Spin–orbit coupling is left out, which can move the gradients at and beside Pt, Sn and Bi. In our tests it moved some heavy elements' by next to nothing, and Bi's in Bi₂Se₃ by over half."], "caution": "Some of these results are doubtful; see the notes after them.", "values": {"sites": {"Pt1": {"Vzz_1e21_V_per_m2": -8.21, "asymmetry": 0.66}, "Pt2": {"Vzz_1e21_V_per_m2": 6.38, "asymmetry": 0.98}, "Sn": {"Vzz_1e21_V_per_m2": -12.3, "asymmetry": 0.79}, "Bi1": {"Vzz_1e21_V_per_m2": -17.9, "asymmetry": 0.71, "Vzz_axis": "at 41° to its shortest bond (to Pt)", "isotope": "209Bi", "quadrupole_coupling_size_MHz": 183, "highest_NQR_line_MHz": 29.2}, "Bi2": {"Vzz_1e21_V_per_m2": -15.3, "asymmetry": 0.87, "Vzz_axis": "towards a neighbouring Pt", "isotope": "209Bi", "quadrupole_coupling_size_MHz": 156, "highest_NQR_line_MHz": 24.3}, "Bi3": {"Vzz_1e21_V_per_m2": 15.8, "asymmetry": 0.68, "Vzz_axis": "towards a neighbouring Bi", "isotope": "209Bi", "quadrupole_coupling_size_MHz": 161, "highest_NQR_line_MHz": 25.8}}}, "structure": {"cell": {"a": 5.571, "b": 4.038, "c": 6.805, "beta": 90.51}, "sites": [["Pt", "1a", 0, 0, 0], ["Pt", "1b", 0.4872, 0.5, 0.4896], ["Sn", "1a", 0.2134, 0, 0.3521], ["Bi", "1a", 0.7946, 0, 0.6247], ["Bi", "1b", 0.2842, 0.5, 0.8536], ["Bi", "1b", 0.7097, 0.5, 0.1335]], "relaxed_in": "r²SCAN+rVV10", "starting_structure": "a calculated one, made by putting other elements into a structure from the Materials Project or the Crystallography Open Database and relaxing it with the learned potential PET-OMat"}, "ground_state": {"method": "r²SCAN+rVV10", "program": "dft", "energy_above_hull_meV_per_atom": 21, "magnetic_order": "none"}, "notes_on_the_results": {"notes": ["The gradients are for atoms at rest. Vzz is the tensor's principal value of largest size. A coupling is the size of eQVzz/h, for the isotope's tabulated quadrupole moment Q (Stone, IAEA, INDC(NDS)-0833, 2021, and for Bi arXiv:2503.19488). A site's number counts its element's sites in the structure's order.", "By Löwdin's projections in the DFT code, Bi1's p orbital along the axis of Vzz holds 1.11 electrons, and the two across it 1.06 each on average; Bi2's p orbital along the axis of Vzz holds 1.08 electrons, and the two across it 1.02 each on average; Bi3's p orbital along the axis of Vzz holds 0.97 electrons, and the two across it 1.07 each on average. These counts move charge from anions to cations, so they compare only between sites with like neighbours, and to about 0.03 electron. In our tests an imbalance of under 0.2 electron followed the gradient poorly.", "The gradient at Pt1 and Pt2 is what is left of large parts that cancel.", "At Pt1, Pt2 and Sn, a coarser mesh of k-points may change the gradient by up to a quarter, or by 0.04 × 10²¹ V/m² where it is small.", "We haven't compared a gradient at Pt1 and Pt2 with measurement, so the known error doesn't cover it.", "Where the asymmetry is near 1, Vzz's sign and axis say little."]}, "run_times": {"this_property": ["r²SCAN+rVV10 single point with electric field gradients (6 atoms, 2,574 k-points): 45 s on 16 vCPUs (Intel Xeon).", "r²SCAN+rVV10 single point with electric field gradients on a coarser k-mesh as a check (6 atoms, 1,200 k-points): 99 s on 4 vCPUs (Intel Xeon).", "r²SCAN+rVV10 single point (6 atoms, 560 k-points): 18 s on 16 vCPUs (AMD EPYC).", "Together these used 23 vCPU-minutes."]}}